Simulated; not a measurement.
{"formula": "GeSiTe3", "space_group": "P-31m", "property": "vacancy", "of": {"defect": "Te vacancy", "charge": 0}, "method": {"name": "r²SCAN+rVV10 supercell, relaxed in a fixed cell", "program": "dft", "known_error": "In 25 pure metals the vacancy's energy was 0.3 eV from the measured one on average and up to 1.1 eV off; no alloy or metallic compound was checked, and of magnetic compounds only two oxides, whose O vacancies were 0.3 and 0.9 eV too high."}, "notes": ["It is in a supercell of 60 atoms that repeats every 11.9 Å.", "Its cell was run without spin, so no moment was looked for.", "In the compound the chemical potential of Te is at most its element's, and wherever it is lower, the vacancy costs less by as much.", "The values leave out spin–orbit coupling."], "structure": {"cell": {"a": 6.88, "c": 7.074}, "sites": [["Ge", "2c", "1/3", "2/3", 0], ["Si", "2e", 0, 0, 0.1633], ["Te", "6k", 0.3491, 0, 0.2659]], "relaxed_in": "r²SCAN+rVV10", "starting_structure": "a calculated one from the Open Quantum Materials Database"}, "values": {"formation_energy_with_its_atom_put_in_its_element_eV": 1.48, "the_same_with_no_atom_moved_eV": 1.68, "element_as": "trigonal Te (space group P3_121)", "change_of_net_moment_muB": null}, "ground_state": {"method": "r²SCAN+rVV10", "program": "dft", "energy_above_hull_meV_per_atom": 10, "magnetic_order": "none"}, "notes_on_the_results": {"notes": ["Relaxing moves the nearest atoms: 1 Si by 0.36 Å inwards; 2 Ge by 0.19 Å outwards.", "A learned potential (PET-OMat) gave DFT its first guess, and found no other low minimum by pushing the atoms around this vacancy. From the undistorted crystal, DFT reached the same energy."]}, "run_times": {"this_property": ["The learned potential PET-OMat, relaxations of a supercell with a vacancy (59 atoms, 1 defect position): 57 s on 16 vCPUs (AMD EPYC).", "r²SCAN+rVV10 relaxation in a fixed cell, 3 runs (18 k-points): from 90 s (60 atoms, 5 steps) to 2.0 min (59 atoms, 8 steps) on 16 vCPUs (AMD EPYC), summing to 5.2 min.", "r²SCAN+rVV10 single point, 2 runs (10 atoms): 14 s (108 k-points) and 17 s (600 k-points) on 4 vCPUs.", "r²SCAN+rVV10 single point, 2 runs (59 atoms): 49 s (18 k-points) and 3.4 min (100 k-points) on 16 vCPUs (AMD EPYC).", "Together these used 2.8 vCPU-hours.", "Its runs, timed or not, include those on the perfect crystal, but not any shared ones behind its element's energy."]}}